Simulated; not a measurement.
{"formula": "Ba3(BO3)P", "space_group": "P6_3/mmc", "property": "point defect", "of": {"defect": "P on O's site"}, "method": {"name": "r²SCAN supercell at one k-point, searched from several starting structures in PBEsol, relaxed in VASP, given its energies by single points in our DFT code, corrected for its size, and set against HSE06's band edges", "program": "VASP 6.6.1 for the supercells' structures, with our DFT code for their energies, our DFT code for the band edges and the permittivity, and pydefect 0.10.1 for the correction", "known_error": "This sort of defect wasn't checked systematically, but donors' levels deeper than 0.1 eV were 0.4 eV from measured ones on average, and anion vacancies' 0.6 eV; formation energies were 0.5 eV off for Schottky and Frenkel pairs, nearly all in halides, and a like calculation of neutral oxygen vacancies was 0.8 eV off. All those tests but the oxygen vacancies' had VASP's energies for the supercells, and not our DFT code's. The cells weren't relaxed again in our DFT code, which would usually change the energies only slightly."}, "notes": ["Charges from +3 to −1 were calculated, in a supercell of 48 atoms whose images lie 9.6 Å apart. There, at one mean-value k-point, away from Γ, VASP relaxed 16 defect structures with PBEsol, and then, with r²SCAN, the best at each charge that the defect held. A relaxation stops, often at its first step in the second functional, once it is predicted to gain under 4 meV more in the first or 8 meV in the second, and that gain is counted. One that runs out of steps may have up to 50 meV left. The size correction (after Kumagai and Oba) uses a static permittivity of 14.5 to 15.4 by axis.", "O₂ is taken as no richer than at 1000 K and 1 bar, and all else is at 0 K.", "The remaining notes are on the crystal's structure and ground state.", "The gap in r²SCAN is typically 20 to 30% too narrow, by our tests."], "caution": "Some of these results are doubtful; see the notes after them.", "values": {"host_band_gap_eV": 2.27, "stable_charges": [3, 1, -1], "further_charges_may_be_stable": true, "transition_levels": [{"charges": "+3/+1", "above_valence_band_eV": null, "below_conduction_band_eV": null}, {"charges": "+1/-1", "above_valence_band_eV": 0.92, "below_conduction_band_eV": 1.35}], "formation_energy_with_fermi_level_at_valence_band_top_eV": {"+3": null, "+2": 1.07, "+1": null, "-1": 2.88}, "formation_energy_with_fermi_level_in_mid_gap_eV": 1.75, "growth_for_these_energies": {"favours_the_defect": "most", "chemical_potentials_from_elements_at_0_K_eV": {"P": -0.73, "O": -4.57}, "in_equilibrium_with": ["solid Ba₃(BO₃)₂ from our own calculations", "solid BaB₆ from the Materials Project", "solid Ba₃P₄ from the Materials Project"]}, "opposite_growth": {"chemical_potentials_from_elements_at_0_K_eV": {"P": -2.93, "O": -5.22}, "in_equilibrium_with": ["solid Ba₃(BO₃)₂ from our own calculations", "solid BaB₆ from the Materials Project", "solid BaO from the Materials Project"], "adds_to_formation_energy_eV": 1.55}}, "structure": {"cell": {"a": 5.515, "c": 13.615}, "sites": [["Ba", "2b", 0, 0, 0.25], ["Ba", "4f", "1/3", "2/3", 0.5989], ["B", "2c", "1/3", "2/3", 0.25], ["P", "2a", 0, 0, 0], ["O", "6h", 0.4785, 0.957, 0.25]], "relaxed_in": "r²SCAN", "starting_structure": "a measured one from the Crystallography Open Database"}, "ground_state": {"method": "r²SCAN", "program": "our DFT code", "energy_above_hull_meV_per_atom": 0, "magnetic_order": "none"}, "notes_on_the_results": {"notes": ["Aligned by the mean electrostatic potential, HSE06's valence-band top lies 0.34 eV below r²SCAN's, and its conduction-band bottom 0.21 eV above r²SCAN's, whose gap is 1.73 eV with the supercell's settings. Unless it is said below, a deep level stays put while those edges move, so its depth changes by that edge's shift.", "The formation energies and levels are from single points in our DFT code with r²SCAN, at the same k-point, on the structures that VASP relaxed: the perfect cell's and the defect's at charges of +3, +2, +1, 0 and −1, and also as the trapped hole distorts it. The elements' energies are our DFT code's too, as the chemical potentials are. The structures, the spins, the orbitals that decide which states count and the relaxation that follows a capture are VASP's. So are r²SCAN's own gap and band edges above.", "The level (+1/−1) takes more than one electron at once, but there the charge 0 lies 0.04 eV higher with its hole self-trapped (and its self-interaction taken out), so near that a negative U isn't shown.", "At a charge of −1, it has 1 B at 1.87 Å, where O had 1 B at 1.39 Å, and lies 1.8 Å off the site. At a charge of +1, it has 1 B at 1.95 Å and 1 P at 2.30 Å, where O had 1 B at 1.39 Å, and lies 2.1 Å off the site. At a charge of +3, it has 1 B at 1.98 Å and 2 P at 2.25 Å, where O had 1 B at 1.39 Å, and lies 2.2 Å off the site, and 2 P atoms have moved 0.8 to 0.9 Å towards the defect's site.", "The following capture's numbers are only for information, and aren't settled, since one of its two states is never stable. At a charge of 0 the defect can capture an electron from the conduction-band bottom, which frees 1.40 eV. The atoms then move, and give 0.54 eV to phonons, so the emission peaks at 0.86 eV. Of that relaxation, 0.18 eV is the correction for the cell's size, mostly for the ions' polarisation beyond it. The motion and its forces are only those within the cell. By the forces that set off that motion, the phonons' mean energy is 34 meV, and so the Huang–Rhys factor is 16. That makes the band 0.32 eV wide at half its height in the cold, and 0.42 eV at 300 K. The two states' parabolas cross 0.35 eV up, which is the classical barrier to capture without light. Any error in HSE06's gap passes into these energies. This capture is at the level (0/−1), 0.87 eV above the valence-band top and 1.40 eV below the conduction-band bottom. That isn't among the levels above, since the state at a charge of 0 misses being stable by 0.04 eV where it comes nearest. In that state the hole traps itself. It is shared by two P, which close from 5.73 to 3.41 Å and hold 31% and 28% of its orbital.", "That near the valence-band top, and at so high a charge, (+3/+1) may not lie in the gap at all, given the error of the correction for the cell's size.", "With the Fermi level at the valence-band top, the formation energy is 2.01 eV at a charge of 0. By these runs that charge is never stable.", "The level (+3/+1) lies inside r²SCAN's own valence band, and would leave the gap if it moved with that edge to HSE06's. At a charge of +1 and +3 it has moved so far that it is really an interstitial beside a vacancy. Only the nearest neighbours are listed, so longer bonds may be left out.", "With two or more holes, this defect may have a lower structure than the search found, since the atoms around it can then bond or move in more ways than were tried. So the values that this is likeliest to change aren't given, and the others are for the structures that were found."]}, "run_times": {"this_property": ["Our DFT code, r²SCAN single point, 8 runs: from 7 s (16 atoms, 32 k-points) to 1.8 min (48 atoms, 1 k-point, spin-polarised, charged cell) on 4 vCPUs, summing to 7.5 min.", "Our DFT code, HSE06 single point with band energies (16 atoms, 32 k-points, bands at 1 k-point): 40 s on 16 vCPUs (AMD EPYC).", "Our DFT code, r²SCAN single point with band energies, 2 runs (16 atoms, 81 k-points): 11 s (bands at 4 k-points) and 15 s (bands at 13 k-points) on 4 vCPUs.", "Our DFT code, r²SCAN DFPT Γ-point phonons, permittivity and Born charges with their ground state (16 atoms, 50 k-points, further k-points of its own for the field's response): 51 s on 16 vCPUs (AMD EPYC).", "pydefect, finite-size charge corrections, 27 runs: 2 to 3 s each on 4 vCPUs, summing to 64 s.", "Its runs, timed or not, include those on the perfect crystal, and any on an element, but not those behind its hull of competing phases."]}}